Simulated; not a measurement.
{"material": "amorphous Al₀.₇Ti₀.₃O₁N₀.₄₃ on GaN", "family": "amorphous insulators on GaN and silicon carbide", "design": {"channel": "GaN", "host": "Al", "guest": "Ti", "share": 0.3, "nitrogen": 0.3}, "what": "one periodic stack of amorphous Al₀.₇Ti₀.₃O₁N₀.₄₃ and GaN(0001), with two interfaces", "formula": "Al37Ga120Ti16H18N145O59", "method": "Quenched from the melt with the learned potential PET-MAD, and partly relaxed in r²SCAN with the channel's inner planes held. The barriers use this stack's line-up, HSE06 edges for the channel, and dielectric-dependent PBE0 edges for the vibrating glass. The channel is two mirrored halves, whose backs are capped with hydrogen and face each other across a gap.", "check_against_measurements": {"summary": "Barriers for holes were compared with 18 photoemission values from three groups, mostly of simple oxides on GaN. A change of insulator within one group's values was 0.63 eV off, against 1.03 eV for predicting no change, but among the metal oxides alone it was hardly better than predicting no change. Barriers for electrons failed the same check (1.6 eV off, no better than no change), and oxynitrides, the interface's own dipole and the other properties are unchecked.", "properties": {"barrier for holes": {"bar": "missed, with an error in a change of 0.63 eV, where 0.5 was allowed and predicting no change gives 1.03", "least_change_taken_as_resolved": "0.65 eV"}}, "failed": {"barrier for electrons": "an error in a change of 1.63 eV, against a bar of 0.50 and 1.60 for predicting no change"}}, "known_limit": "Against 12 measured cases on GaN and SiC, ten of this method's conduction edges were within about 0.8 eV, as often high as low. MgO's was about 3 eV too low, and that of an oxide of Al and Ti 1.5 eV too high. So a change in the barrier for electrons between insulators was no better than predicting none.", "caveats": ["By our own rule, a cell is partly crystallised if its cations' strongest Bragg peak is over half a perfect crystal's. Glassy ones have 0.15 to 0.4 of it, and some lie between.", "The hybrid's gaps of these glasses can miss those of real films by about 2 eV either way. Silica's is 9.9 eV against a measured 8.9 (Afanas'ev and Stesmans, 2000), and MgO's barriers on GaN are 2.3 eV for holes and 0.1 for electrons, against a measured 1.2 and 2.8 (Supardan and colleagues, 2019)."], "why_null": "On GaN, this method put the conduction edge about 3 eV too low for MgO, and 1.5 eV too high for an oxide of Al and Ti, so it gives no barrier for electrons for insulators like those.", "against_photoemission": "This very pair wasn't compared. In the check's Al₀.₆₄Ti₀.₃₆O₁.₆₈ on GaN, the insulator's conduction edge over the channel's valence edge is 1.55 eV above one group's measured value, and the barrier for holes is 0.66 eV above one group's measured value. Nitrogen moves the valence edge, and this design may miss by another amount.", "quench_ps": 13.8, "partly_crystallised": false, "strongest_bragg_peak_of_the_cations": 0.225, "barriers_ev": {"electrons": null, "holes": -0.135}, "r2scan_gap_at_one_k_point_ev": 1.51, "largest_force_left_ev_angstrom": 0.071, "structure_from_learned_potential": {"lattice_angstrom": [[9.567, 5.524, 0.0], [-9.567, 5.524, 0.0], [0.0, 0.0, 45.783]], "sites_fractional": [["Ga", 0.0079, 0.5062, 0.6108], ["Ga", 0.1762, 0.8386, 0.6105], ["Ga", 0.0054, 0.0016, 0.6153], ["Ga", 0.164, 0.3366, 0.6143], ["Ga", 0.3372, 0.672, 0.6122], ["Ga", 0.3388, 0.1734, 0.6128], ["Ga", 0.4989, 0.4995, 0.6162], ["Ga", 0.6701, 0.8349, 0.6123], ["Ga", 0.5074, 0.0024, 0.6084], ["Ga", 0.6727, 0.3361, 0.6138], ["Ga", 0.8405, 0.6757, 0.6108], ["Ga", 0.8354, 0.1654, 0.6108], ["N", 0.1731, 0.6709, 0.5973], ["N", 0.34, 0.0086, 0.5976], ["N", 0.1701, 0.1717, 0.6003], ["N", 0.3338, 0.5011, 0.6003], ["N", 0.5032, 0.8326, 0.5972], ["N", 0.5065, 0.3395, 0.6001], ["N", 0.6662, 0.6647, 0.6001], ["N", 0.8384, 0.9979, 0.5981], ["N", 0.6732, 0.1733, 0.5977], ["N", 0.838, 0.5051, 0.5988], ["N", 0.0088, 0.8402, 0.5983], ["N", 0.0, 0.3359, 0.5983], ["Ga", 0.1677, 0.6671, 0.5552], ["Ga", 0.3339, 0.0016, 0.5554], ["Ga", 0.1666, 0.1671, 0.5569], ["Ga", 0.3334, 0.4996, 0.5569], ["Ga", 0.5002, 0.8324, 0.5552], ["Ga", 0.5012, 0.3347, 0.5568], ["Ga", 0.6656, 0.6657, 0.5566], ["Ga", 0.8342, 0.9991, 0.5559], ["Ga", 0.6682, 0.1687, 0.5554], ["Ga", 0.8336, 0.5002, 0.5561], ["Ga", 0.0012, 0.835, 0.5558], ["Ga", 0.0003, 0.3336, 0.5557], ["N", 0.0, 0.5, 0.5421], ["N", 0.1667, 0.8333, 0.5421], ["N", 0.0, 0.0, 0.5421], ["N", 0.1667, 0.3333, 0.5421], ["N", 0.3333, 0.6667, 0.5421], ["N", 0.3333, 0.1667, 0.5421], ["N", 0.5, 0.5, 0.5421], ["N", 0.6667, 0.8333, 0.5421], ["N", 0.5, 0.0, 0.5421], ["N", 0.6667, 0.3333, 0.5421], ["N", 0.8333, 0.6667, 0.5421], ["N", 0.8333, 0.1667, 0.5421], ["Ga", 0.0, 0.5, 0.4994], ["Ga", 0.1667, 0.8333, 0.4994], ["Ga", 0.0, 0.0, 0.4994], ["Ga", 0.1667, 0.3333, 0.4994], ["Ga", 0.3333, 0.6667, 0.4994], ["Ga", 0.3333, 0.1667, 0.4994], ["Ga", 0.5, 0.5, 0.4994], ["Ga", 0.6667, 0.8333, 0.4994], ["Ga", 0.5, 0.0, 0.4994], ["Ga", 0.6667, 0.3333, 0.4994], ["Ga", 0.8333, 0.6667, 0.4994], ["Ga", 0.8333, 0.1667, 0.4994], ["N", 0.1667, 0.6667, 0.4854], ["N", 0.3333, 1.0, 0.4854], ["N", 0.1667, 0.1667, 0.4854], ["N", 0.3333, 0.5, 0.4854], ["N", 0.5, 0.8333, 0.4854], ["N", 0.5, 0.3333, 0.4854], ["N", 0.6667, 0.6667, 0.4854], ["N", 0.8333, 1.0, 0.4854], ["N", 0.6667, 0.1667, 0.4854], ["N", 0.8333, 0.5, 0.4854], ["N", 0.0, 0.8333, 0.4854], ["N", 1.0, 0.3333, 0.4854], ["Ga", 0.1667, 0.6667, 0.4427], ["Ga", 0.3333, 1.0, 0.4427], ["Ga", 0.1667, 0.1667, 0.4427], ["Ga", 0.3333, 0.5, 0.4427], ["Ga", 0.5, 0.8333, 0.4427], ["Ga", 0.5, 0.3333, 0.4427], ["Ga", 0.6667, 0.6667, 0.4427], ["Ga", 0.8333, 1.0, 0.4427], ["Ga", 0.6667, 0.1667, 0.4427], ["Ga", 0.8333, 0.5, 0.4427], ["Ga", 0.0, 0.8333, 0.4427], ["Ga", 1.0, 0.3333, 0.4427], ["N", 0.0, 0.5, 0.4287], ["N", 0.1667, 0.8333, 0.4287], ["N", 0.0, 0.0, 0.4287], ["N", 0.1667, 0.3333, 0.4287], ["N", 0.3333, 0.6667, 0.4287], ["N", 0.3333, 0.1667, 0.4287], ["N", 0.5, 0.5, 0.4287], ["N", 0.6667, 0.8333, 0.4287], ["N", 0.5, 0.0, 0.4287], ["N", 0.6667, 0.3333, 0.4287], ["N", 0.8333, 0.6667, 0.4287], ["N", 0.8333, 0.1667, 0.4287], ["Ga", 0.0, 0.5, 0.3859], ["Ga", 0.1667, 0.8333, 0.3859], ["Ga", 0.0, 0.0, 0.3859], ["Ga", 0.1667, 0.3333, 0.3859], ["Ga", 0.3333, 0.6667, 0.3859], ["Ga", 0.3333, 0.1667, 0.3859], ["Ga", 0.5, 0.5, 0.3859], ["Ga", 0.6667, 0.8333, 0.3859], ["Ga", 0.5, 0.0, 0.3859], ["Ga", 0.6667, 0.3333, 0.3859], ["Ga", 0.8333, 0.6667, 0.3859], ["Ga", 0.8333, 0.1667, 0.3859], ["N", 0.1667, 0.6667, 0.3719], ["N", 0.3333, 1.0, 0.3719], ["N", 0.1667, 0.1667, 0.3719], ["N", 0.3333, 0.5, 0.3719], ["N", 0.5, 0.8333, 0.3719], ["N", 0.5, 0.3333, 0.3719], ["N", 0.6667, 0.6667, 0.3719], ["N", 0.8333, 1.0, 0.3719], ["N", 0.6667, 0.1667, 0.3719], ["N", 0.8333, 0.5, 0.3719], ["N", 0.0, 0.8333, 0.3719], ["N", 1.0, 0.3333, 0.3719], ["H", 0.3333, 1.0, 0.3497], ["H", 0.1667, 0.1667, 0.3497], ["H", 0.3333, 0.5, 0.3497], ["H", 0.5, 0.8333, 0.3497], ["H", 0.6667, 0.6667, 0.3497], ["H", 0.6667, 0.1667, 0.3497], ["H", 0.8333, 0.5, 0.3497], ["H", 0.0, 0.8333, 0.3497], ["H", 1.0, 0.3333, 0.3497], ["Ga", 0.9945, 0.507, 0.9955], ["Ga", 0.1637, 0.8342, 0.0014], ["Ga", 0.9942, 0.9956, 0.9992], ["Ga", 0.1618, 0.3337, 0.9999], ["Ga", 0.3288, 0.667, 0.9997], ["Ga", 0.3277, 0.1654, 0.0008], ["Ga", 0.4941, 0.4992, 0.0001], ["Ga", 0.6615, 0.8336, 0.0018], ["Ga", 0.4968, 0.9976, 0.0046], ["Ga", 0.6607, 0.3283, 0.9981], ["Ga", 0.8237, 0.6625, 0.9969], ["Ga", 0.8315, 0.1679, 0.0029], ["N", 0.1626, 0.6667, 0.0137], ["N", 0.33, 0.0014, 0.0149], ["N", 0.1602, 0.1647, 0.0136], ["N", 0.328, 0.4991, 0.0135], ["N", 0.4944, 0.8283, 0.0158], ["N", 0.4956, 0.3326, 0.0132], ["N", 0.6602, 0.6646, 0.0138], ["N", 0.8315, 0.9996, 0.0145], ["N", 0.6652, 0.1678, 0.0153], ["N", 0.8253, 0.4971, 0.0122], ["N", 0.9931, 0.8294, 0.0132], ["N", 0.9976, 0.3405, 0.0128], ["Ga", 0.1658, 0.6659, 0.0563], ["Ga", 0.3324, 0.0001, 0.0575], ["Ga", 0.1655, 0.1664, 0.0566], ["Ga", 0.333, 0.5002, 0.0565], ["Ga", 0.4992, 0.8317, 0.0578], ["Ga", 0.5003, 0.3335, 0.0564], ["Ga", 0.6664, 0.6659, 0.0565], ["Ga", 0.8336, 0.9998, 0.0572], ["Ga", 0.6671, 0.1681, 0.0576], ["Ga", 0.8329, 0.4998, 0.0553], ["Ga", 0.9984, 0.8323, 0.0563], ["Ga", 0.0005, 0.336, 0.0562], ["N", 0.0, 0.5, 0.0707], ["N", 0.1667, 0.8333, 0.0707], ["N", 0.0, 0.0, 0.0707], ["N", 0.1667, 0.3333, 0.0707], ["N", 0.3333, 0.6667, 0.0707], ["N", 0.3333, 0.1667, 0.0707], ["N", 0.5, 0.5, 0.0707], ["N", 0.6667, 0.8333, 0.0707], ["N", 0.5, 0.0, 0.0707], ["N", 0.6667, 0.3333, 0.0707], ["N", 0.8333, 0.6667, 0.0707], ["N", 0.8333, 0.1667, 0.0707], ["Ga", 0.0, 0.5, 0.1135], ["Ga", 0.1667, 0.8333, 0.1135], ["Ga", 0.0, 0.0, 0.1135], ["Ga", 0.1667, 0.3333, 0.1135], ["Ga", 0.3333, 0.6667, 0.1135], ["Ga", 0.3333, 0.1667, 0.1135], ["Ga", 0.5, 0.5, 0.1135], ["Ga", 0.6667, 0.8333, 0.1135], ["Ga", 0.5, 0.0, 0.1135], ["Ga", 0.6667, 0.3333, 0.1135], ["Ga", 0.8333, 0.6667, 0.1135], ["Ga", 0.8333, 0.1667, 0.1135], ["N", 0.1667, 0.6667, 0.1274], ["N", 0.3333, 1.0, 0.1274], ["N", 0.1667, 0.1667, 0.1274], ["N", 0.3333, 0.5, 0.1274], ["N", 0.5, 0.8333, 0.1274], ["N", 0.5, 0.3333, 0.1274], ["N", 0.6667, 0.6667, 0.1274], ["N", 0.8333, 1.0, 0.1274], ["N", 0.6667, 0.1667, 0.1274], ["N", 0.8333, 0.5, 0.1274], ["N", 0.0, 0.8333, 0.1274], ["N", 1.0, 0.3333, 0.1274], ["Ga", 0.1667, 0.6667, 0.1702], ["Ga", 0.3333, 1.0, 0.1702], ["Ga", 0.1667, 0.1667, 0.1702], ["Ga", 0.3333, 0.5, 0.1702], ["Ga", 0.5, 0.8333, 0.1702], ["Ga", 0.5, 0.3333, 0.1702], ["Ga", 0.6667, 0.6667, 0.1702], ["Ga", 0.8333, 1.0, 0.1702], ["Ga", 0.6667, 0.1667, 0.1702], ["Ga", 0.8333, 0.5, 0.1702], ["Ga", 0.0, 0.8333, 0.1702], ["Ga", 1.0, 0.3333, 0.1702], ["N", 0.0, 0.5, 0.1842], ["N", 0.1667, 0.8333, 0.1842], ["N", 0.0, 0.0, 0.1842], ["N", 0.1667, 0.3333, 0.1842], ["N", 0.3333, 0.6667, 0.1842], ["N", 0.3333, 0.1667, 0.1842], ["N", 0.5, 0.5, 0.1842], ["N", 0.6667, 0.8333, 0.1842], ["N", 0.5, 0.0, 0.1842], ["N", 0.6667, 0.3333, 0.1842], ["N", 0.8333, 0.6667, 0.1842], ["N", 0.8333, 0.1667, 0.1842], ["Ga", 0.0, 0.5, 0.2269], ["Ga", 0.1667, 0.8333, 0.2269], ["Ga", 0.0, 0.0, 0.2269], ["Ga", 0.1667, 0.3333, 0.2269], ["Ga", 0.3333, 0.6667, 0.2269], ["Ga", 0.3333, 0.1667, 0.2269], ["Ga", 0.5, 0.5, 0.2269], ["Ga", 0.6667, 0.8333, 0.2269], ["Ga", 0.5, 0.0, 0.2269], ["Ga", 0.6667, 0.3333, 0.2269], ["Ga", 0.8333, 0.6667, 0.2269], ["Ga", 0.8333, 0.1667, 0.2269], ["N", 0.1667, 0.6667, 0.2409], ["N", 0.3333, 1.0, 0.2409], ["N", 0.1667, 0.1667, 0.2409], ["N", 0.3333, 0.5, 0.2409], ["N", 0.5, 0.8333, 0.2409], ["N", 0.5, 0.3333, 0.2409], ["N", 0.6667, 0.6667, 0.2409], ["N", 0.8333, 1.0, 0.2409], ["N", 0.6667, 0.1667, 0.2409], ["N", 0.8333, 0.5, 0.2409], ["N", 0.0, 0.8333, 0.2409], ["N", 1.0, 0.3333, 0.2409], ["H", 0.3333, 1.0, 0.2632], ["H", 0.1667, 0.1667, 0.2632], ["H", 0.3333, 0.5, 0.2632], ["H", 0.5, 0.8333, 0.2632], ["H", 0.6667, 0.6667, 0.2632], ["H", 0.6667, 0.1667, 0.2632], ["H", 0.8333, 0.5, 0.2632], ["H", 0.0, 0.8333, 0.2632], ["H", 1.0, 0.3333, 0.2632], ["Al", 0.3745, 0.0157, 0.6625], ["Ti", 0.997, 0.1678, 0.9436], ["Al", 0.1695, 0.9986, 0.9441], ["O", 0.9441, 0.9063, 0.8584], ["Ti", 0.0526, 0.637, 0.8189], ["O", 0.594, 0.3937, 0.8441], ["O", 0.5309, 0.8561, 0.6955], ["O", 0.8222, 0.1192, 0.6499], ["O", 0.7623, 0.3037, 0.7369], ["Al", 0.3165, 0.1047, 0.8778], ["N", 0.5265, 0.3272, 0.7069], ["Ti", 0.8836, 0.5984, 0.932], ["Ti", 0.9155, 0.0566, 0.7803], ["O", 0.7999, 0.4619, 0.8986], ["O", 0.5174, 0.0045, 0.6482], ["O", 0.7721, 0.9353, 0.8118], ["O", 0.3155, 0.1608, 0.9588], ["N", 0.0062, 0.1529, 0.9042], ["Ti", 0.704, 0.3321, 0.8173], ["N", 0.5124, 0.8351, 0.7977], ["O", 0.1348, 0.5175, 0.8163], ["Al", 0.0691, 0.3357, 0.8121], ["Al", 0.5371, 0.3802, 0.7459], ["Al", 0.1301, 0.8189, 0.8861], ["N", 0.282, 0.4473, 0.9011], ["Al", 0.218, 0.9179, 0.8202], ["O", 0.8149, 0.0131, 0.6987], ["Al", 0.3459, 0.123, 0.7701], ["O", 0.1885, 0.86, 0.9603], ["N", 0.0908, 0.7672, 0.6977], ["Ti", 0.6225, 0.3422, 0.8806], ["Ti", 0.366, 0.5427, 0.9352], ["O", 0.4964, 0.1391, 0.8798], ["N", 0.3328, 0.6802, 0.9574], ["O", 0.985, 0.7538, 0.9104], ["O", 0.0782, 0.6655, 0.8597], ["O", 0.3373, 0.6668, 0.8549], ["O", 0.1074, 0.321, 0.6531], ["O", 0.2957, 0.0934, 0.8079], ["O", 0.2258, 0.3322, 0.8055], ["N", 0.3505, 0.2888, 0.7581], ["O", 0.2706, 0.5244, 0.7606], ["O", 0.8789, 0.797, 0.7076], ["N", 0.2202, 0.2671, 0.698], ["O", 0.4568, 0.4625, 0.9585], ["Al", 0.2323, 0.8875, 0.7229], ["Al", 0.6459, 0.7723, 0.788], ["N", 0.5584, 0.6131, 0.8639], ["O", 0.0242, 0.5507, 0.6511], ["Al", 0.8023, 0.8282, 0.9429], ["N", 0.7566, 0.6939, 0.8075], ["O", 0.6758, 0.1459, 0.8067], ["Al", 0.512, 0.8409, 0.9428], ["O", 0.4292, 0.6026, 0.7091], ["Ti", 0.7832, 0.5681, 0.7788], ["Al", 0.8525, 0.921, 0.7258], ["Al", 0.3939, 0.3191, 0.6801], ["O", 0.212, 0.0186, 0.7424], ["Al", 0.3925, 0.8738, 0.7756], ["Ti", 0.5184, 0.9848, 0.722], ["O", 0.6961, 0.0585, 0.7476], ["Al", 0.8711, 0.3559, 0.886], ["O", 0.0041, 0.0749, 0.7408], ["Al", 0.6003, 0.7775, 0.8828], ["O", 0.741, 0.2674, 0.8586], ["O", 0.1473, 0.3238, 0.9586], ["O", 0.6633, 0.8411, 0.9608], ["O", 0.1778, 0.5566, 0.7], ["Al", 0.8086, 0.1745, 0.7193], ["Al", 0.191, 0.1705, 0.7326], ["Ti", 0.9767, 0.1337, 0.6721], ["Al", 0.1829, 0.7046, 0.9442], ["N", 0.6208, 0.2834, 0.9569], ["N", 0.4727, 0.5813, 0.8015], ["Al", 0.1186, 0.2995, 0.8798], ["N", 0.2553, 0.7857, 0.8046], ["O", 0.9451, 0.2326, 0.7862], ["Al", 0.6217, 0.0784, 0.8832], ["Al", 0.1457, 0.3854, 0.6909], ["N", 0.8668, 0.4951, 0.8112], ["Al", 0.3014, 0.6269, 0.7301], ["O", 0.8316, 0.1644, 0.961], ["O", 0.8741, 0.6887, 0.6513], ["O", 0.7161, 0.3693, 0.6536], ["N", 0.0353, 0.0415, 0.8038], ["N", 0.332, 0.8027, 0.7385], ["Ti", 0.4095, 0.4218, 0.8784], ["Al", 0.8624, 0.5305, 0.6624], ["Ti", 0.5948, 0.5639, 0.8276], ["O", 0.4974, 0.7092, 0.9156], ["Al", 0.6445, 0.98, 0.8205], ["O", 0.6413, 0.8261, 0.6523], ["O", 0.2396, 0.9434, 0.8582], ["Al", 0.1893, 0.1774, 0.824], ["N", 0.0127, 0.9961, 0.6572], ["N", 0.6525, 0.1302, 0.6951], ["N", 0.2781, 0.2392, 0.8617], ["O", 0.9402, 0.6562, 0.7573], ["O", 0.9738, 0.2724, 0.7027], ["O", 0.3725, 0.0007, 0.7], ["Al", 0.9182, 0.9852, 0.8865], ["Al", 0.4749, 0.3138, 0.9448], ["Ti", 0.3434, 0.6656, 0.8152], ["O", 0.7665, 0.8637, 0.759], ["O", 0.2253, 0.8527, 0.6499], ["O", 0.2166, 0.7309, 0.9059], ["O", 0.209, 0.0015, 0.9074], ["N", 0.4668, 0.0581, 0.7615], ["O", 0.629, 0.9464, 0.861], ["Al", 0.9274, 0.669, 0.72], ["O", 0.8371, 0.5143, 0.6997], ["Al", 0.1703, 0.6804, 0.6727], ["O", 0.5607, 0.977, 0.9159], ["Ti", 0.6619, 0.1448, 0.9444], ["Ti", 0.4802, 0.6824, 0.6748], ["Al", 0.3407, 0.4331, 0.7776], ["Ti", 0.6814, 0.3158, 0.6996], ["Al", 0.1868, 0.6069, 0.8771], ["O", 0.0359, 0.8014, 0.8161], ["O", 0.4641, 0.4872, 0.6572], ["O", 0.3259, 0.671, 0.6539], ["N", 0.0055, 0.5636, 0.9553], ["Al", 0.6564, 0.1833, 0.7673], ["O", 0.3696, 0.1734, 0.6537], ["N", 0.9923, 0.9923, 0.9556], ["O", 0.767, 0.8623, 0.9054], ["Al", 0.9866, 0.8351, 0.6749], ["N", 0.4949, 0.3556, 0.9053], ["O", 0.051, 0.4282, 0.8842], ["O", 0.7606, 0.2066, 0.9078], ["Al", 0.9145, 0.8667, 0.8212], ["O", 0.0441, 0.2453, 0.8452], ["O", 0.5257, 0.9856, 0.9657], ["N", 0.7957, 0.6679, 0.9561], ["N", 0.6285, 0.3441, 0.7812], ["Al", 0.6594, 0.9934, 0.6702], ["O", 0.6535, 0.5578, 0.7523]]}, "structure_after_r2scan": {"lattice_angstrom": [[9.567, 5.524, 0.0], [-9.567, 5.524, 0.0], [0.0, 0.0, 45.783]], "sites_fractional": [["Ga", 0.0084, 0.5042, 0.6113], ["Ga", 0.1764, 0.8359, 0.6111], ["Ga", 0.0059, 0.9982, 0.6157], ["Ga", 0.1644, 0.3334, 0.6149], ["Ga", 0.3378, 0.6699, 0.6126], ["Ga", 0.3396, 0.1706, 0.6134], ["Ga", 0.4987, 0.4961, 0.6166], ["Ga", 0.6704, 0.8326, 0.6122], ["Ga", 0.5069, 0.0002, 0.6086], ["Ga", 0.674, 0.3344, 0.6144], ["Ga", 0.8409, 0.6731, 0.6118], ["Ga", 0.8359, 0.1627, 0.6114], ["N", 0.1735, 0.6687, 0.5975], ["N", 0.3398, 0.0061, 0.5977], ["N", 0.171, 0.1693, 0.6005], ["N", 0.334, 0.4988, 0.6005], ["N", 0.5036, 0.831, 0.5972], ["N", 0.5072, 0.3368, 0.6003], ["N", 0.667, 0.6622, 0.6003], ["N", 0.8394, 0.9962, 0.5982], ["N", 0.6738, 0.1711, 0.5981], ["N", 0.8388, 0.5034, 0.599], ["N", 0.0087, 0.8369, 0.5986], ["N", 0.0005, 0.3336, 0.5987], ["Ga", 0.1679, 0.667, 0.5555], ["Ga", 0.3338, 0.0014, 0.5556], ["Ga", 0.1668, 0.1668, 0.5573], ["Ga", 0.3333, 0.4993, 0.5572], ["Ga", 0.5001, 0.8322, 0.5553], ["Ga", 0.5013, 0.3344, 0.5571], ["Ga", 0.6658, 0.6653, 0.5569], ["Ga", 0.8344, 0.999, 0.5561], ["Ga", 0.6684, 0.1686, 0.5558], ["Ga", 0.8337, 0.5002, 0.5564], ["Ga", 0.0012, 0.8347, 0.5562], ["Ga", 0.0003, 0.3333, 0.5562], ["N", 0.0, 0.5, 0.5421], ["N", 0.1667, 0.8333, 0.5421], ["N", 0.0, 0.0, 0.5421], ["N", 0.1667, 0.3333, 0.5421], ["N", 0.3333, 0.6667, 0.5421], ["N", 0.3333, 0.1667, 0.5421], ["N", 0.5, 0.5, 0.5421], ["N", 0.6667, 0.8333, 0.5421], ["N", 0.5, 0.0, 0.5421], ["N", 0.6667, 0.3333, 0.5421], ["N", 0.8333, 0.6667, 0.5421], ["N", 0.8333, 0.1667, 0.5421], ["Ga", 0.0, 0.5, 0.4994], ["Ga", 0.1667, 0.8333, 0.4994], ["Ga", 0.0, 0.0, 0.4994], ["Ga", 0.1667, 0.3333, 0.4994], ["Ga", 0.3333, 0.6667, 0.4994], ["Ga", 0.3333, 0.1667, 0.4994], ["Ga", 0.5, 0.5, 0.4994], ["Ga", 0.6667, 0.8333, 0.4994], ["Ga", 0.5, 0.0, 0.4994], ["Ga", 0.6667, 0.3333, 0.4994], ["Ga", 0.8333, 0.6667, 0.4994], ["Ga", 0.8333, 0.1667, 0.4994], ["N", 0.1667, 0.6667, 0.4854], ["N", 0.3333, 1.0, 0.4854], ["N", 0.1667, 0.1667, 0.4854], ["N", 0.3333, 0.5, 0.4854], ["N", 0.5, 0.8333, 0.4854], ["N", 0.5, 0.3333, 0.4854], ["N", 0.6667, 0.6667, 0.4854], ["N", 0.8333, 1.0, 0.4854], ["N", 0.6667, 0.1667, 0.4854], ["N", 0.8333, 0.5, 0.4854], ["N", 0.0, 0.8333, 0.4854], ["N", 1.0, 0.3333, 0.4854], ["Ga", 0.1667, 0.6667, 0.4427], ["Ga", 0.3333, 1.0, 0.4427], ["Ga", 0.1667, 0.1667, 0.4427], ["Ga", 0.3333, 0.5, 0.4427], ["Ga", 0.5, 0.8333, 0.4427], ["Ga", 0.5, 0.3333, 0.4427], ["Ga", 0.6667, 0.6667, 0.4427], ["Ga", 0.8333, 1.0, 0.4427], ["Ga", 0.6667, 0.1667, 0.4427], ["Ga", 0.8333, 0.5, 0.4427], ["Ga", 0.0, 0.8333, 0.4427], ["Ga", 1.0, 0.3333, 0.4427], ["N", 0.0, 0.5, 0.4287], ["N", 0.1667, 0.8333, 0.4287], ["N", 0.0, 0.0, 0.4287], ["N", 0.1667, 0.3333, 0.4287], ["N", 0.3333, 0.6667, 0.4287], ["N", 0.3333, 0.1667, 0.4287], ["N", 0.5, 0.5, 0.4287], ["N", 0.6667, 0.8333, 0.4287], ["N", 0.5, 0.0, 0.4287], ["N", 0.6667, 0.3333, 0.4287], ["N", 0.8333, 0.6667, 0.4287], ["N", 0.8333, 0.1667, 0.4287], ["Ga", 0.0, 0.5, 0.3859], ["Ga", 0.1667, 0.8333, 0.3859], ["Ga", 0.0, 0.0, 0.3859], ["Ga", 0.1667, 0.3333, 0.3859], ["Ga", 0.3333, 0.6667, 0.3859], ["Ga", 0.3333, 0.1667, 0.3859], ["Ga", 0.5, 0.5, 0.3859], ["Ga", 0.6667, 0.8333, 0.3859], ["Ga", 0.5, 0.0, 0.3859], ["Ga", 0.6667, 0.3333, 0.3859], ["Ga", 0.8333, 0.6667, 0.3859], ["Ga", 0.8333, 0.1667, 0.3859], ["N", 0.1667, 0.6667, 0.3719], ["N", 0.3333, 1.0, 0.3719], ["N", 0.1667, 0.1667, 0.3719], ["N", 0.3333, 0.5, 0.3719], ["N", 0.5, 0.8333, 0.3719], ["N", 0.5, 0.3333, 0.3719], ["N", 0.6667, 0.6667, 0.3719], ["N", 0.8333, 1.0, 0.3719], ["N", 0.6667, 0.1667, 0.3719], ["N", 0.8333, 0.5, 0.3719], ["N", 0.0, 0.8333, 0.3719], ["N", 1.0, 0.3333, 0.3719], ["H", 0.3333, 1.0, 0.3497], ["H", 0.1667, 0.1667, 0.3497], ["H", 0.3333, 0.5, 0.3497], ["H", 0.5, 0.8333, 0.3497], ["H", 0.6667, 0.6667, 0.3497], ["H", 0.6667, 0.1667, 0.3497], ["H", 0.8333, 0.5, 0.3497], ["H", 0.0, 0.8333, 0.3497], ["H", 1.0, 0.3333, 0.3497], ["Ga", 0.9949, 0.5072, 0.9954], ["Ga", 0.1636, 0.8338, 0.0008], ["Ga", 0.9936, 0.9946, 0.9994], ["Ga", 0.1611, 0.3326, 0.9998], ["Ga", 0.3281, 0.6664, 0.9988], ["Ga", 0.3277, 0.1648, 0.0004], ["Ga", 0.4943, 0.4987, 0.0001], ["Ga", 0.6615, 0.8331, 0.002], ["Ga", 0.4968, 0.9971, 0.0043], ["Ga", 0.6603, 0.3275, 0.9979], ["Ga", 0.8231, 0.6608, 0.9976], ["Ga", 0.8312, 0.1674, 0.003], ["N", 0.1633, 0.6672, 0.0135], ["N", 0.33, 0.001, 0.0147], ["N", 0.1606, 0.1641, 0.0136], ["N", 0.3278, 0.499, 0.0133], ["N", 0.4938, 0.8274, 0.0157], ["N", 0.4951, 0.3318, 0.0133], ["N", 0.6595, 0.6641, 0.0142], ["N", 0.8314, 0.9992, 0.0147], ["N", 0.6648, 0.167, 0.0154], ["N", 0.8256, 0.4959, 0.0126], ["N", 0.9938, 0.8288, 0.0134], ["N", 0.9976, 0.3398, 0.0131], ["Ga", 0.1659, 0.6661, 0.0561], ["Ga", 0.3323, 0.0001, 0.0572], ["Ga", 0.1657, 0.1664, 0.0565], ["Ga", 0.3328, 0.5003, 0.0563], ["Ga", 0.4989, 0.8314, 0.0575], ["Ga", 0.5001, 0.3333, 0.0563], ["Ga", 0.6662, 0.6659, 0.0566], ["Ga", 0.8336, 0.9998, 0.0572], ["Ga", 0.667, 0.1681, 0.0575], ["Ga", 0.8328, 0.4995, 0.0554], ["Ga", 0.9986, 0.8322, 0.0562], ["Ga", 0.0005, 0.336, 0.0561], ["N", 0.0, 0.5, 0.0707], ["N", 0.1667, 0.8333, 0.0707], ["N", 0.0, 0.0, 0.0707], ["N", 0.1667, 0.3333, 0.0707], ["N", 0.3333, 0.6667, 0.0707], ["N", 0.3333, 0.1667, 0.0707], ["N", 0.5, 0.5, 0.0707], ["N", 0.6667, 0.8333, 0.0707], ["N", 0.5, 0.0, 0.0707], ["N", 0.6667, 0.3333, 0.0707], ["N", 0.8333, 0.6667, 0.0707], ["N", 0.8333, 0.1667, 0.0707], ["Ga", 0.0, 0.5, 0.1135], ["Ga", 0.1667, 0.8333, 0.1135], ["Ga", 0.0, 0.0, 0.1135], ["Ga", 0.1667, 0.3333, 0.1135], ["Ga", 0.3333, 0.6667, 0.1135], ["Ga", 0.3333, 0.1667, 0.1135], ["Ga", 0.5, 0.5, 0.1135], ["Ga", 0.6667, 0.8333, 0.1135], ["Ga", 0.5, 0.0, 0.1135], ["Ga", 0.6667, 0.3333, 0.1135], ["Ga", 0.8333, 0.6667, 0.1135], ["Ga", 0.8333, 0.1667, 0.1135], ["N", 0.1667, 0.6667, 0.1274], ["N", 0.3333, 1.0, 0.1274], ["N", 0.1667, 0.1667, 0.1274], ["N", 0.3333, 0.5, 0.1274], ["N", 0.5, 0.8333, 0.1274], ["N", 0.5, 0.3333, 0.1274], ["N", 0.6667, 0.6667, 0.1274], ["N", 0.8333, 1.0, 0.1274], ["N", 0.6667, 0.1667, 0.1274], ["N", 0.8333, 0.5, 0.1274], ["N", 0.0, 0.8333, 0.1274], ["N", 1.0, 0.3333, 0.1274], ["Ga", 0.1667, 0.6667, 0.1702], ["Ga", 0.3333, 1.0, 0.1702], ["Ga", 0.1667, 0.1667, 0.1702], ["Ga", 0.3333, 0.5, 0.1702], ["Ga", 0.5, 0.8333, 0.1702], ["Ga", 0.5, 0.3333, 0.1702], ["Ga", 0.6667, 0.6667, 0.1702], ["Ga", 0.8333, 1.0, 0.1702], ["Ga", 0.6667, 0.1667, 0.1702], ["Ga", 0.8333, 0.5, 0.1702], ["Ga", 0.0, 0.8333, 0.1702], ["Ga", 1.0, 0.3333, 0.1702], ["N", 0.0, 0.5, 0.1842], ["N", 0.1667, 0.8333, 0.1842], ["N", 0.0, 0.0, 0.1842], ["N", 0.1667, 0.3333, 0.1842], ["N", 0.3333, 0.6667, 0.1842], ["N", 0.3333, 0.1667, 0.1842], ["N", 0.5, 0.5, 0.1842], ["N", 0.6667, 0.8333, 0.1842], ["N", 0.5, 0.0, 0.1842], ["N", 0.6667, 0.3333, 0.1842], ["N", 0.8333, 0.6667, 0.1842], ["N", 0.8333, 0.1667, 0.1842], ["Ga", 0.0, 0.5, 0.2269], ["Ga", 0.1667, 0.8333, 0.2269], ["Ga", 0.0, 0.0, 0.2269], ["Ga", 0.1667, 0.3333, 0.2269], ["Ga", 0.3333, 0.6667, 0.2269], ["Ga", 0.3333, 0.1667, 0.2269], ["Ga", 0.5, 0.5, 0.2269], ["Ga", 0.6667, 0.8333, 0.2269], ["Ga", 0.5, 0.0, 0.2269], ["Ga", 0.6667, 0.3333, 0.2269], ["Ga", 0.8333, 0.6667, 0.2269], ["Ga", 0.8333, 0.1667, 0.2269], ["N", 0.1667, 0.6667, 0.2409], ["N", 0.3333, 1.0, 0.2409], ["N", 0.1667, 0.1667, 0.2409], ["N", 0.3333, 0.5, 0.2409], ["N", 0.5, 0.8333, 0.2409], ["N", 0.5, 0.3333, 0.2409], ["N", 0.6667, 0.6667, 0.2409], ["N", 0.8333, 1.0, 0.2409], ["N", 0.6667, 0.1667, 0.2409], ["N", 0.8333, 0.5, 0.2409], ["N", 0.0, 0.8333, 0.2409], ["N", 1.0, 0.3333, 0.2409], ["H", 0.3333, 1.0, 0.2632], ["H", 0.1667, 0.1667, 0.2632], ["H", 0.3333, 0.5, 0.2632], ["H", 0.5, 0.8333, 0.2632], ["H", 0.6667, 0.6667, 0.2632], ["H", 0.6667, 0.1667, 0.2632], ["H", 0.8333, 0.5, 0.2632], ["H", 0.0, 0.8333, 0.2632], ["H", 1.0, 0.3333, 0.2632], ["Al", 0.3729, 0.0099, 0.6635], ["Ti", 0.9936, 0.1641, 0.9437], ["Al", 0.1646, 0.9985, 0.9443], ["O", 0.9706, 0.8733, 0.8633], ["Ti", 0.0525, 0.6263, 0.8169], ["O", 0.5921, 0.3849, 0.8439], ["O", 0.5326, 0.8513, 0.6953], ["O", 0.8201, 0.1107, 0.6503], ["O", 0.7659, 0.2948, 0.7376], ["Al", 0.3085, 0.0958, 0.8785], ["N", 0.5308, 0.3209, 0.7081], ["Ti", 0.8754, 0.588, 0.9329], ["Ti", 0.9245, 0.049, 0.7841], ["O", 0.7943, 0.4541, 0.8985], ["O", 0.5152, 0.0004, 0.6483], ["O", 0.7794, 0.926, 0.8155], ["O", 0.3149, 0.1581, 0.9582], ["N", 0.0116, 0.1475, 0.905], ["Ti", 0.7013, 0.32, 0.818], ["N", 0.5213, 0.8268, 0.7984], ["O", 0.1394, 0.5148, 0.8127], ["Al", 0.068, 0.3305, 0.8138], ["Al", 0.5401, 0.3747, 0.7473], ["Al", 0.0906, 0.803, 0.8805], ["N", 0.281, 0.4425, 0.9023], ["Al", 0.2258, 0.9096, 0.8209], ["O", 0.8245, 0.0081, 0.7007], ["Al", 0.3521, 0.1132, 0.7698], ["O", 0.1871, 0.8615, 0.9596], ["N", 0.094, 0.7585, 0.6986], ["Ti", 0.6169, 0.3373, 0.8812], ["Ti", 0.3718, 0.545, 0.9347], ["O", 0.4884, 0.1327, 0.8835], ["N", 0.3317, 0.6809, 0.9564], ["O", 0.9734, 0.7423, 0.9113], ["O", 0.0643, 0.6519, 0.8582], ["O", 0.3219, 0.6485, 0.856], ["O", 0.1075, 0.3107, 0.6536], ["O", 0.3056, 0.0847, 0.8078], ["O", 0.2218, 0.3213, 0.8069], ["N", 0.3541, 0.2797, 0.7599], ["O", 0.2716, 0.5064, 0.759], ["O", 0.8884, 0.7951, 0.7099], ["N", 0.2253, 0.2613, 0.6993], ["O", 0.4565, 0.4606, 0.959], ["Al", 0.2362, 0.8783, 0.7239], ["Al", 0.6536, 0.7657, 0.7902], ["N", 0.5641, 0.6124, 0.8651], ["O", 0.0251, 0.5462, 0.6515], ["Al", 0.8007, 0.8221, 0.9438], ["N", 0.7616, 0.6865, 0.8095], ["O", 0.6774, 0.1358, 0.8075], ["Al", 0.5127, 0.8397, 0.9429], ["O", 0.4406, 0.6011, 0.7098], ["Ti", 0.7841, 0.5585, 0.7801], ["Al", 0.8623, 0.9189, 0.7286], ["Al", 0.3972, 0.3138, 0.6812], ["O", 0.2163, 0.011, 0.7429], ["Al", 0.4018, 0.8654, 0.7764], ["Ti", 0.5225, 0.9804, 0.723], ["O", 0.6987, 0.0498, 0.7477], ["Al", 0.8675, 0.349, 0.8861], ["O", 0.0121, 0.0718, 0.7442], ["Al", 0.6197, 0.7815, 0.8842], ["O", 0.7276, 0.2529, 0.8602], ["O", 0.1436, 0.3181, 0.9591], ["O", 0.6635, 0.839, 0.9613], ["O", 0.1853, 0.5492, 0.6999], ["Al", 0.8125, 0.1655, 0.7197], ["Al", 0.1965, 0.1663, 0.7341], ["Ti", 0.9736, 0.1242, 0.6726], ["Al", 0.1794, 0.7058, 0.9428], ["N", 0.6213, 0.2839, 0.9568], ["N", 0.4713, 0.5687, 0.8036], ["Al", 0.1085, 0.3062, 0.8827], ["N", 0.267, 0.7818, 0.8057], ["O", 0.9463, 0.2212, 0.788], ["Al", 0.6219, 0.0756, 0.8836], ["Al", 0.1488, 0.3753, 0.6918], ["N", 0.8652, 0.4844, 0.8126], ["Al", 0.3072, 0.6186, 0.7304], ["O", 0.8286, 0.1615, 0.9617], ["O", 0.8757, 0.6844, 0.6523], ["O", 0.7187, 0.3663, 0.6541], ["N", 0.0406, 0.0351, 0.8094], ["N", 0.3375, 0.7943, 0.7393], ["Ti", 0.405, 0.4166, 0.8783], ["Al", 0.8643, 0.5264, 0.6637], ["Ti", 0.5977, 0.558, 0.8295], ["O", 0.508, 0.7105, 0.916], ["Al", 0.6494, 0.971, 0.8222], ["O", 0.6406, 0.8227, 0.6519], ["O", 0.2396, 0.9355, 0.8592], ["Al", 0.2109, 0.1716, 0.8229], ["N", 0.0114, 0.9886, 0.6575], ["N", 0.657, 0.1238, 0.6953], ["N", 0.282, 0.2345, 0.861], ["O", 0.943, 0.6432, 0.7589], ["O", 0.9755, 0.2661, 0.7028], ["O", 0.3747, 0.9922, 0.7007], ["Al", 0.9699, 0.9706, 0.8933], ["Al", 0.4747, 0.3137, 0.9447], ["Ti", 0.3446, 0.6584, 0.817], ["O", 0.7771, 0.861, 0.7619], ["O", 0.2236, 0.849, 0.6503], ["O", 0.2054, 0.7362, 0.9049], ["O", 0.1655, 0.0038, 0.9057], ["N", 0.473, 0.0493, 0.7614], ["O", 0.6273, 0.9394, 0.8622], ["Al", 0.9326, 0.663, 0.7217], ["O", 0.8385, 0.5097, 0.7009], ["Al", 0.1729, 0.6727, 0.6734], ["O", 0.5644, 0.9754, 0.9165], ["Ti", 0.6621, 0.1431, 0.9443], ["Ti", 0.4821, 0.6787, 0.6755], ["Al", 0.3402, 0.4235, 0.7792], ["Ti", 0.6858, 0.3098, 0.7008], ["Al", 0.1771, 0.6087, 0.8784], ["O", 0.0447, 0.7955, 0.8146], ["O", 0.4641, 0.4803, 0.6574], ["O", 0.3275, 0.6687, 0.6539], ["N", 0.0049, 0.563, 0.9555], ["Al", 0.6624, 0.1744, 0.7681], ["O", 0.3711, 0.1687, 0.6542], ["N", 0.9893, 0.9876, 0.9562], ["O", 0.7878, 0.8601, 0.9058], ["Al", 0.9903, 0.8302, 0.6763], ["N", 0.4934, 0.3581, 0.9057], ["O", 0.048, 0.436, 0.8907], ["O", 0.7635, 0.2017, 0.9087], ["Al", 0.9228, 0.8547, 0.8247], ["O", 0.0262, 0.2728, 0.8493], ["O", 0.5246, 0.984, 0.9656], ["N", 0.7913, 0.6611, 0.9572], ["N", 0.6329, 0.3369, 0.7816], ["Al", 0.6542, 0.9869, 0.6697], ["O", 0.6553, 0.5526, 0.7538]]}, "definitions": "The barrier for holes is the channel's valence edge less the insulator's, and that for electrons is the insulator's conduction edge less the channel's. By our own rule, the glass's valence edge passes over one filled level for every 20 anions, which in oxides usually puts it 0.2 to 0.7 eV under the highest, and with nitrogen can put it further. Its conduction edge passes over up to as many empty levels that are spread over fewer than ten atoms.", "run_times": ["r²SCAN and HSE06 on the channel's crystal (4 atoms): 11 s on 16 vCPUs (Intel Xeon).", "melt, quench and vibrations of the glass with PET-MAD, 6 runs (122 atoms): 1,726 to 3,180 s each on 4 vCPUs (AMD EPYC).", "r²SCAN relaxation of the glass in the DFT code, 6 runs (122 atoms): 132 to 579 s each on 16 vCPUs (AMD EPYC, Intel Xeon).", "levels of the glass in the DFT code, once with HSE06 and twice with dielectric-dependent PBE0, 6 runs (122 atoms): 209 to 655 s each on 16 vCPUs (AMD EPYC, Intel Xeon).", "melt and quench of the insulator on the channel with PET-MAD, 10 runs (305 atoms): 1,195 to 13,867 s each on 16 vCPUs (AMD EPYC, Intel Xeon).", "r²SCAN relaxation of the stack in the DFT code, 10 runs (395 atoms): 395 to 746 s each on 16 vCPUs (AMD EPYC, Intel Xeon)."]}